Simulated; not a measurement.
{"step": "AlCl3* → AlCl2* + Cl*", "covered_by": "(Cp)*, 6 in the cell, or 3.0 a nm²", "abbreviations": {"Cp": "cyclopentadienyl, C5H5"}, "face": "Al₃Sc(111)", "about": "Part of a network of reactions for the thermal atomic layer deposition of Al3Sc on itself. The slab was cut from the crystal at rev-vdW-DF2's lattice (a = 4.094 Å), and is 7.3 Å thick, with its lowest 50% of atoms held and Al and Sc outermost. In rev-vdW-DF2 it had the lowest surface energy of 9 endings of 5 low-index faces that aren't polar, each in its smallest cell, at chemical potentials midway between those of the film's equilibria with its two neighbouring solids. In rev-vdW-DF2's tests of this slab with Cl, CO and an adatom, a finer k-mesh than the energies' moved an energy of adsorption by up to 0.03 eV (2.3%), a wider cell (where the site was the same) by 0.04 eV (2.8%), and more held layers by 0.11 eV (7.6%), where the percentages are of those energies' mean size.", "method": "Plane-wave PAW DFT in our DFT code. rev-vdW-DF2 made the structures and vibrations, from starts that learned potentials proposed, and r²SCAN+rVV10, optB88-vdW and RPBE are single points on those structures. optB88-vdW is close kin to rev-vdW-DF2, so their agreement shows little. RPBE has no dispersion, so it binds large fragments too weakly, to the slab and to each other. A star marks what is adsorbed. Energies are electronic, with no zero-point energy unless they say so. PET-MAD ran with D3 dispersion. The slab is Al84Sc28, with its lowest 56 atoms held, in a cell of 2.03 nm² by 25 Å, with a dipole correction. Its k-mesh is 2×2 shifted for structures and 2×2 shifted for energies, which are extrapolated from a Gaussian smearing of 0.2 eV. Each energy had a search for lower electronic states. rev-vdW-DF2's also tested for a magnet, and the other methods have spin only where it found one. In a bond or a structure the slab's atoms are marked (s) and the layer's (l), and z is from the slab's highest atom under the layer alone. Atoms count as bonded within 1.22 times the sum of their covalent radii plus 0.1 Å, and hollows of different stacking aren't told apart. Wavenumbers are with the slab held still, so by the reduced mass the stretch of a bond to one of its atoms is too low, by up to about half where that atom is much the lighter. The layer is held still too, so the stretch of a heavy atom's bond to one of its light atoms can be several times too low. The layer's copies are spectators, and whatever the equation names is added to them. Every structure has that same count, which stay whole on the slab but are arranged anew, and its energy is taken against the layer alone, as its own search arranged it, which needn't be the lowest way. What is added can squeeze the spectators into the rest of a small cell, which can cost more than on a wide face at this coverage. Only a metal atom that is added, bare or in a complex, may bond to spectators, and not if one of its ligands is their like. Any other bond to one counts as another species, and so as another step. Whether such a layer would form, or last at a process's temperature, isn't tested here. Each reactant and product is at its lowest found, in a cell of its own with the whole layer. But AlCl3* was sought by landing the free molecule, so a lower form may lie behind a barrier. A path may pass through such a form, and the values still count from the given one.", "the_layer_alone_in_rev-vdW-DF2": {"copies_by_their_bonds": {"C to 1 Sc (×5)": 6}, "it_rebuilds_the_face": "It moves atoms of the slab by up to about 1.3 Å."}, "search": "The learned potential PET-MAD began 18 scans and 40 guesses with the bonds half made, tried tops in 64 further arrangements of the spectators, and refined the lowest. DFT tried 3 of its lowest paths, and a lower one may exist. Moves between sites, of the spectators too, are taken to be faster than the step.", "known_errors": ["Against 15 barriers of small molecules on Ru, Rh, Ir and NiAl, derived from measurements (three are those of functionals that match molecular beams, one of them RPBE), the mean absolute error was 0.41 eV (46% of the mean size) in rev-vdW-DF2, 0.50 (55%) in r²SCAN+rVV10, 0.35 (39%) in optB88-vdW and 0.16 (18%) in RPBE. On average rev-vdW-DF2 put the 7 from the gas 0.56 eV (77%) too low, the 5 splittings on the surface 0.29 eV (31%) too low and the 3 recombinations 0.28 eV (22%) too high. In rev-vdW-DF2, 29 differences between them of over 0.2 eV (0.87 on average) were 58% off, and 86% had the right sign. So rev-vdW-DF2 missed our pass mark (0.2 eV and 25%, with differences under 50% off and 85% right in sign). RPBE met it. Trends between faces are barely tested. No measured case had a halogen, a precursor or a large ligand, or was on Mo or a silicide.", "In all 26 whole reactions that were checked against tabulated enthalpies (of metal halides, carbonyls and RuO₄), all four methods put the way from the gaseous precursor to the film too far uphill, by a mean 1.6 to 1.9 eV a molecule (47% to 57% of the mean size). Their spread doesn't show this error, and how it's shared among the steps is unknown.", "That check is of clean faces. Among spectators only two values were checked, water's binding among O on Ru and CO's barrier to burning among O on Rh (with 0.44 of a layer, against the measured 0.5), and the mean absolute error was 0.18 eV (20% of the mean size) in rev-vdW-DF2, 0.33 (37%) in r²SCAN+rVV10, 0.18 (21%) in optB88-vdW and 0.27 (30%) in RPBE. These are too few for a pass.", "A lower arrangement may exist. A fragment that is no step's reactant has seldom had such a start.", "Of 161 random states and tops on covered faces, a search twice as long from another seed found one lower by over 0.1 eV for 29 (18%), by 1.12 eV at most, and only a higher one for 25. It found one for 1 of the 2 that had none.", "In 14 random cases with no spin in the narrower cells, VASP's r²SCAN+rVV10 gave the saddles' heights over their two ends within 0.008 eV of this program's on average (1.0% of their mean size), and 0.04 eV at worst."], "outcome": "The top is a saddle that was converged on DFT's forces, with a negative curvature along its mode. DFT relaxations from its two sides gave the structures before and after it. Those could stop at 0.05 eV/Å, so either may be a shelf and no true minimum.", "top_above_the_reactants_eV": {"covered": {"rev-vdW-DF2": 0.33, "r²SCAN+rVV10": 0.38, "optB88-vdW": 0.38, "RPBE": 0.57, "range": "0.24 eV, 58% of their mean size (0.05 eV without RPBE)"}, "clean": {"rev-vdW-DF2": 0.08, "r²SCAN+rVV10": 0.13, "optB88-vdW": 0.09, "RPBE": 0.12}}, "top_above_the_free_molecule_eV": {"covered": {"rev-vdW-DF2": -1.11, "r²SCAN+rVV10": -1.11, "optB88-vdW": -1.2, "RPBE": 0.44, "range": "1.64 eV, 170% of their mean size (0.09 eV without RPBE)", "signs": "differ, but only by RPBE's"}, "clean": {"rev-vdW-DF2": -1.72, "r²SCAN+rVV10": -1.72, "optB88-vdW": -1.75, "RPBE": -0.78}}, "rise_of_the_top_from_the_clean_face_eV": {"rev-vdW-DF2": 0.62, "r²SCAN+rVV10": 0.61, "optB88-vdW": 0.55, "RPBE": 1.22, "range": "0.67 eV, 89% of their mean size (0.07 eV without RPBE)", "signs": "agree"}, "entrance": "PET-MAD pressed the molecule through the layer onto the slab and lifted it off in several ways, and DFT relaxed only the highest point of the lowest one or two, with the height of its centre held and springs that keep its bonds from stretching far, which can raise it. A point whose layer then moved by over 0.8 Å is passed over, so the easiest way in may be lower. It lay 3.4 Å from the slab, and at -0.47 eV against the free molecule in rev-vdW-DF2. So no clear barrier over the gas was seen, but the potential may hide one further in. The layer moved by up to 0.3 Å in that relaxation, so a point further in may lie higher.", "rates": {"about": "By transition-state theory, at kT/h over the highest in free energy of the top and the two sides, with no tunnelling, diffusion or count of equivalent paths. Where two fragments meet, a constant is per site, and is to be multiplied by both coverages. The adsorbate's atoms vibrate harmonically on a rigid slab, with imaginary modes and those under 50 cm⁻¹ raised to that, which understates the entropy of what is loosely bound. They leave out the layer's own vibrations and the entropy of its arrangements. The products apart have no energy here, so no rise to them is counted.", "°C": [200, 300, 400], "forward": {"rev-vdW-DF2_zero_point_change_to_the_top_eV": -0.01, "rev-vdW-DF2_prefactor_over_the_top_at_300_°C_per_s": "2.1e+12", "log10_rate_constant_per_s": {"rev-vdW-DF2": [9.0, 9.6, 10.0], "r²SCAN+rVV10": [8.4, 9.1, 9.6], "optB88-vdW": [8.4, 9.1, 9.6], "RPBE": [6.3, 7.4, 8.1], "range": [2.7, 2.2, 1.9], "range_without_RPBE": [0.6, 0.5, 0.4]}}, "from_the_gas": {"about": "Of an ideal gas that is trapped at every collision, and then either leaves or takes this step, on 15 sites a nm². It assumes a free way to where the path begins, which may be a ready hole in the layer, so the real chance may be orders of magnitude lower.", "collisions_per_site_and_s_at_10_Pa": [7000.0, 6400.0, 5900.0], "log10_chance_per_collision_if_the_way_in_is_free": {"rev-vdW-DF2": [0.0, 0.0, 0.0], "r²SCAN+rVV10": [0.0, 0.0, 0.0], "optB88-vdW": [0.0, 0.0, 0.0], "RPBE": [-9.7, -8.7, -8.0], "range": [9.7, 8.7, 8.0], "range_without_RPBE": [0.0, 0.0, 0.0]}}}, "in_rev-vdW-DF2": {"apart": {"AlCl3*": "Al to 1 Al and 1 Sc; Cl to 1 Sc"}, "along_the_path": {"before": {"eV_against_the_top_on_the_structures_mesh": -0.15, "parting_Al1–Cl2_Å": 2.17, "bonded": "Al to 1 Al and 1 Sc; Cl to 1 Sc"}, "top": {"eV_against_the_top_on_the_structures_mesh": 0.0, "parting_Al1–Cl2_Å": 2.36, "bonded": "Al to 1 Al and 1 Sc; Cl to 1 Al; Cl to 1 Sc"}, "after": {"eV_against_the_top_on_the_structures_mesh": -0.21, "parting_Al1–Cl2_Å": 3.47, "bonded": "Al to 2 Al and 1 Sc; Cl to 1 Al and 1 Sc; Cl to 1 Sc"}}, "at_the_top": {"bonds_to_the_slab_Å": {"Al1–Al(s)": [2.73], "Al1–Sc(s)": [2.87], "Cl2–Al(s)": [2.56], "Cl4–Sc(s)": [2.77]}, "own_bonds_Å": {"Al1–Cl2": 2.36, "Al1–Cl3": 2.13, "Al1–Cl4": 2.27}, "bader_charge_e": -1.15, "bader_charges_e": {"Al1": 1.3, "Cl2": -0.84, "Cl3": -0.79, "Cl4": -0.82}, "work_function_eV": {"the_layer_alone": 4.02, "with_it": 4.32}, "wavenumbers_cm-1": "46 67 79 92 105 119 136 172 209 264 331 500", "to_the_nearest_spectators_Å": ["Cl2–H(l) 2.52", "Cl2–H(l) 2.66", "Cl4–H(l) 2.75"], "structure_Å": "Al1 0.00 0.00 1.16; Cl2 0.99 2.14 1.26; Cl3 0.34 -0.88 3.07; Cl4 -2.01 1.05 1.34; Sc(s) -0.99 1.22 -1.24; Al(s) 1.22 -0.71 -1.19; Al(s) 1.87 2.19 -1.14; H(l) 3.39 1.55 1.74; H(l) 1.42 4.76 1.39; H(l) -4.76 1.17 1.46"}}, "notes": ["Some of the clean face's values are from a cell of another width."], "doubts": ["Some of these results are doubtful; see the notes after them."], "notes_on_the_results": {"doubts": ["AlCl3*, with the layer, moves an atom of the slab by about 1.31 Å, so it doesn't simply lie on the face as that was cut.", "On a rigid slab the saddle has no imaginary mode, so its lowest one is left out of the rates.", "The top, with the layer, moves an atom of the slab by about 1.41 Å, so it doesn't simply lie on the face as that was cut."]}, "run_times": ["a search for a fragment's layers with the learned potential PET-MAD (192 atoms): 4,096 s on 16 vCPUs (AMD EPYC).", "anneals by molecular dynamics, and relaxations with a learned potential, and not DFT (172 atoms): 144 s on one shared H100.", "relaxations with a learned potential, and not DFT (172 atoms): 4 s on one shared H100.", "rev-vdW-DF2 relaxation of a slab in our DFT code, 5 runs (172 atoms): 221 to 476 s each on 16 vCPUs (AMD EPYC, Intel Xeon).", "rev-vdW-DF2 single point on a slab in our DFT code, with a search for lower electronic states, 3 runs (172 to 176 atoms): 57 to 174 s each on 16 vCPUs (AMD EPYC, Intel Xeon).", "a search for a fragment's poses with the learned potential PET-MAD (116 atoms): 806 s on 16 vCPUs (Intel Xeon).", "a search for a step's saddles with the learned potential PET-MAD, 2 runs (116 to 176 atoms): 506 to 2,186 s each on 16 vCPUs (Intel Xeon).", "a search for a fragment's poses among spectators with the learned potential PET-MAD (176 atoms): 4,577 s on 16 vCPUs (Intel Xeon).", "rev-vdW-DF2 search for a saddle and its ends in our DFT code, with the learned potential PET-MAD choosing the steps (176 atoms): 3,196 s on 16 vCPUs (Intel Xeon).", "r²SCAN+rVV10 single point on a slab in our DFT code, with a search for lower electronic states, 2 runs (172 to 176 atoms): 101 to 333 s each on 16 vCPUs (AMD EPYC, Intel Xeon).", "optB88-vdW single point on a slab in our DFT code, with a search for lower electronic states, 2 runs (172 to 176 atoms): 57 to 205 s each on 16 vCPUs (AMD EPYC, Intel Xeon).", "RPBE single point on a slab in our DFT code, with a search for lower electronic states, 2 runs (172 to 176 atoms): 29 to 45 s each on 16 vCPUs (AMD EPYC).", "rev-vdW-DF2 force constants of an adsorbate by finite differences in our DFT code (176 atoms): 428 s on 16 vCPUs (AMD EPYC)."]}